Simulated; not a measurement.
{"material": "amorphous SiO₂/largely crystalline HfO₂ with an oxide layer of Bi, at 3.6×10¹⁴ cations/cm²", "family": "thinner and thicker dipole layers between amorphous silica and largely crystalline hafnia", "design": {"dopant": "Bi", "codopant": null, "share": 50, "cations": 4}, "added_cations_1e14_per_cm2": {"Bi": 3.63}, "method": "Learned potentials made this structure. NEP89 quenched the two films, and PET-MAD relaxed them, and then, with every mass set to 25 u, melted the middle of the stack at 5000 K, held it at 3200 K for 4.5 ps, cooled it to 1400 K in 9 ps and then to 100 K, and relaxed it. r²SCAN at 500 eV (PAW, Γ point, dipole correction) then relaxed it for up to 12 steps, towards 0.12 eV/Å. Atoms tagged 0 stayed where the potentials put them, and those tagged 2 moved as one body. The undoped stacks' and crystalline oxides' values were calculated beforehand in the DFT code, with the same PAW files. A threshold shift is the vacuum step of a blank, which is the same stack with a layer of HfO₂, less this stack's. The blank's layer has as many cations as this one. What HSE06 adds to the blank is taken from a blank with eight. No cell was tested for whether bonds still join the silica to the hafnia.", "check_against_measurements": "At this dose the method failed its check. With La, Al and Y, mean shifts from the blank were 0.165 V off, where predicting no shift gives 0.166, though the three came out in the measured order. From the stack with no layer, which wasn't the check's zero, they were 0.05 V off. The measured values were interpolated or scaled from other doses, and the other elements and quantities are unchecked at this one. No measured shift was compared for Bi.", "limits": "There is no silicon channel, gate metal or fixed charge, and the layer was put at the interface by hand. The potentials have no explicit long-range electrostatics. PET-MAD's energies favour large dipoles more than r²SCAN's do, so it probably exaggerates differences between layers. The slab's free faces can set its gap. The melt's height is fixed by an assumed volume for each oxide, which the added thickness mostly repeats.", "note": "This is one small glass. Its step scatters from glass to glass by 0.6 to 1.2 V, depending on the layer, so only the mean of many is a prediction. A state's shares are as the DFT code divides it among the atoms, and another division would give other shares.", "zero_of_the_shifts": "The blank only adds HfO₂ to HfO₂, which should shift nothing, yet its vacuum step lies 0.21 ± 0.05 V from that of the stack with no layer, for an unknown cause. So the zero of these shifts is unsure by about that much, and those from the blank were mostly more negative than the measured ones.", "threshold_shift_of_all_cells_V": {"mean": -0.483, "standard_error": 0.069, "cells": 128, "mean_from_the_stack_with_no_layer": -0.269}, "r2SCAN": {"vacuum_step_hafnia_less_silica_eV": -1.611, "slab_gap_eV": 4.001, "highest_filled_state_shares": {"O": 0.87, "Si": 0.01, "Hf": 0.02, "Bi": 0.09}, "lowest_empty_state_shares": {"O": 0.39, "Si": 0.0, "Hf": 0.61, "Bi": 0.0}, "threshold_shift_V": 0.2, "largest_force_left_eV_per_angstrom": 0.281, "dopants": {"Bi": {"effective_coordination_number": 3.37, "oxygen_bond_angstrom": 2.165, "share_of_its_oxygens_on_Si": 0.29, "share_of_its_oxygens_on_Hf": 0.71}}, "Si_O_Si_bridges": 45, "oxygens_on_one_Si": 6, "O_O_bonds": 0}, "structure_from_the_learned_potentials": {"cell_angstrom": [10.5, 10.5, 28.0], "elements": "O Si O Si O O Si Si O Si O Si O O O O Si O O O O Si Si O O O Si O O O O O Si O O O O Si O O O O Si O O Si Si Si O O O Si O O Si O O O O O O Si Si O O O O O Si Si Si Si O Hf O O Hf O O O Hf Hf O O O Hf O Hf O Hf O O Hf O O O O Hf O O O O O Hf Hf O O Hf Hf O O Hf Hf O Hf O O Hf O O O O O O O O Hf O Hf O Hf O O O O O O Hf O O O Hf Hf Hf O Bi Bi O O O Bi Bi O O", "tags": "0011100001111100010101111001100101010111011010111111001101100000000000111122222221121211112122221211111121212222222221211112222111221212111121111111111111", "positions_angstrom": [[10.264, 2.8, 5.373], [2.263, 7.018, 6.917], [4.769, 4.192, 12.889], [7.072, 9.574, 12.137], [3.824, 6.87, 11.026], [3.798, 2.827, 8.162], [10.419, 5.594, 7.413], [8.931, 3.667, 5.882], [3.517, 6.931, 5.914], [6.033, 3.798, 11.969], [4.468, 1.08, 9.998], [4.327, 2.682, 9.738], [9.233, 4.121, 11.977], [4.79, 8.879, 10.021], [2.628, 7.058, 8.498], [5.298, 7.05, 7.738], [6.586, 6.3, 8.33], [8.7, 9.563, 12.28], [7.691, 7.498, 8.395], [8.852, 6.349, 10.503], [1.378, 5.684, 6.734], [10.112, 10.416, 12.427], [5.31, 7.499, 10.708], [9.14, 2.467, 9.873], [0.484, 10.466, 11.029], [4.754, 1.205, 6.221], [3.985, 2.627, 6.558], [6.731, 10.416, 10.766], [0.45, 9.944, 13.687], [5.816, 10.239, 8.191], [1.142, 0.468, 6.003], [6.939, 5.16, 12.018], [9.658, 3.0, 8.443], [2.229, 4.413, 12.909], [2.437, 2.69, 6.009], [3.59, 3.825, 15.26], [10.167, 6.987, 8.189], [8.505, 5.562, 11.899], [3.201, 3.383, 10.609], [3.329, 8.719, 15.492], [7.506, 3.908, 5.095], [1.532, 8.198, 10.472], [5.467, 10.326, 9.766], [3.308, 9.922, 7.313], [9.575, 1.525, 12.41], [5.055, 7.336, 6.151], [0.574, 9.376, 9.857], [9.044, 7.401, 9.284], [6.061, 6.29, 9.884], [6.352, 8.058, 11.881], [9.539, 8.843, 9.742], [1.994, 4.132, 11.328], [1.452, 8.335, 6.409], [1.031, 9.946, 8.41], [2.451, 6.912, 10.108], [3.661, 6.235, 14.236], [5.306, 8.948, 5.927], [1.694, 5.547, 10.559], [8.994, 6.437, 13.156], [5.923, 6.235, 5.285], [10.247, 4.506, 8.595], [1.723, 9.815, 6.988], [6.281, 4.722, 5.856], [6.855, 5.044, 7.346], [4.933, 3.802, 5.928], [8.547, 2.899, 7.264], [9.44, 5.187, 6.191], [0.447, 2.175, 7.858], [0.943, 2.064, 6.288], [4.836, 10.209, 6.886], [3.551, 4.656, 13.856], [9.788, 2.755, 11.354], [9.149, 5.635, 17.192], [9.35, 6.34, 15.101], [0.497, 6.429, 22.841], [0.492, 8.871, 22.903], [9.246, 2.483, 22.48], [2.242, 6.478, 20.883], [3.992, 6.428, 22.84], [2.243, 1.231, 20.899], [2.242, 7.724, 22.472], [3.732, 4.064, 17.22], [9.555, 8.389, 17.929], [9.243, 9.203, 21.09], [2.585, 0.266, 17.086], [5.745, 2.483, 22.48], [1.887, 8.379, 17.919], [5.759, 1.158, 18.768], [7.445, 5.418, 15.367], [2.368, 6.679, 18.806], [5.74, 6.482, 20.882], [4.262, 2.426, 18.293], [0.496, 5.065, 21.364], [2.243, 3.949, 21.083], [7.494, 8.871, 22.905], [0.494, 3.627, 22.899], [7.519, 0.003, 19.267], [9.243, 7.727, 22.473], [6.478, 10.213, 13.497], [0.062, 4.757, 15.308], [4.122, 7.774, 18.856], [3.93, 5.246, 19.213], [3.974, 0.03, 19.279], [9.047, 6.711, 18.861], [3.994, 10.317, 21.381], [0.459, 0.576, 19.049], [9.246, 6.479, 20.886], [0.445, 4.453, 17.188], [7.495, 10.319, 21.383], [5.745, 3.953, 21.086], [7.495, 1.185, 22.858], [2.244, 2.48, 22.481], [0.494, 10.317, 21.381], [9.247, 3.949, 21.081], [7.497, 5.065, 21.362], [0.497, 1.184, 22.857], [3.992, 8.869, 22.901], [9.049, 1.35, 18.631], [3.995, 1.183, 22.856], [6.915, 2.69, 15.837], [2.298, 5.55, 17.153], [6.789, 2.547, 12.627], [1.856, 3.074, 17.773], [5.745, 9.207, 21.093], [7.497, 3.628, 22.895], [5.744, 1.235, 20.899], [5.743, 7.725, 22.472], [0.514, 7.575, 15.382], [7.532, 9.124, 17.345], [8.037, 8.06, 15.664], [3.993, 5.065, 21.364], [2.243, 9.204, 21.09], [7.491, 5.285, 19.2], [9.244, 1.23, 20.9], [0.467, 5.634, 19.122], [7.492, 6.43, 22.836], [7.288, 7.793, 18.87], [2.372, 1.333, 18.681], [7.224, 2.517, 18.576], [9.502, 3.071, 17.621], [3.993, 3.626, 22.897], [7.518, 4.027, 17.097], [3.887, 9.19, 17.334], [5.699, 6.462, 18.685], [5.628, 4.898, 17.318], [2.153, 7.934, 14.001], [0.478, 9.44, 16.643], [5.664, 3.403, 10.388], [8.77, 0.245, 17.003], [0.841, 3.04, 11.123], [6.159, 7.053, 14.895], [7.62, 1.506, 14.211], [5.744, 10.272, 17.271], [5.661, 7.676, 16.878]]}, "structure_after_r2SCAN": {"cell_angstrom": [10.5, 10.5, 28.0], "elements": "O Si O Si O O Si Si O Si O Si O O O O Si O O O O Si Si O O O Si O O O O O Si O O O O Si O O O O Si O O Si Si Si O O O Si O O Si O O O O O O Si Si O O O O O Si Si Si Si O Hf O O Hf O O O Hf Hf O O O Hf O Hf O Hf O O Hf O O O O Hf O O O O O Hf Hf O O Hf Hf O O Hf Hf O Hf O O Hf O O O O O O O O Hf O Hf O Hf O O O O O O Hf O O O Hf Hf Hf O Bi Bi O O O Bi Bi O O", "tags": "0011100001111100010101111001100101010111011010111111001101100000000000111122222221121211112122221211111121212222222221211112222111221212111121111111111111", "positions_angstrom": [[10.264, 2.8, 5.373], [2.263, 7.018, 6.917], [4.649, 3.983, 12.87], [6.954, 9.608, 12.111], [3.787, 6.846, 11.022], [3.798, 2.827, 8.162], [10.419, 5.594, 7.413], [8.931, 3.667, 5.882], [3.517, 6.931, 5.914], [5.934, 3.705, 11.924], [4.338, 1.03, 9.978], [4.237, 2.638, 9.727], [9.132, 4.139, 11.986], [4.714, 8.858, 9.972], [2.628, 7.058, 8.498], [5.298, 7.05, 7.738], [6.586, 6.3, 8.33], [8.584, 9.613, 12.247], [7.691, 7.498, 8.395], [8.781, 6.235, 10.4], [1.378, 5.684, 6.734], [9.988, 10.454, 12.315], [5.253, 7.495, 10.671], [9.071, 2.48, 9.855], [0.408, 10.504, 10.967], [4.754, 1.205, 6.221], [3.985, 2.627, 6.558], [6.634, 10.428, 10.74], [0.344, 9.874, 13.545], [5.816, 10.239, 8.191], [1.142, 0.468, 6.003], [6.787, 5.095, 11.937], [9.658, 3.0, 8.443], [2.102, 4.424, 12.809], [2.437, 2.69, 6.009], [3.172, 3.652, 15.133], [10.167, 6.987, 8.189], [8.34, 5.537, 11.814], [3.094, 3.357, 10.554], [2.634, 8.682, 15.233], [7.506, 3.908, 5.095], [1.534, 8.225, 10.49], [5.38, 10.314, 9.739], [3.308, 9.922, 7.313], [9.533, 1.547, 12.411], [5.055, 7.336, 6.151], [0.557, 9.37, 9.841], [9.032, 7.365, 9.273], [6.027, 6.298, 9.868], [6.269, 8.083, 11.849], [9.542, 8.782, 9.79], [1.893, 4.137, 11.238], [1.452, 8.335, 6.409], [1.031, 9.946, 8.41], [2.424, 6.918, 10.099], [3.544, 6.061, 14.237], [5.306, 8.948, 5.927], [1.624, 5.565, 10.49], [8.702, 6.569, 12.982], [5.923, 6.235, 5.285], [10.247, 4.506, 8.595], [1.723, 9.815, 6.988], [6.281, 4.722, 5.856], [6.855, 5.044, 7.346], [4.933, 3.802, 5.928], [8.547, 2.899, 7.264], [9.44, 5.187, 6.191], [0.447, 2.175, 7.858], [0.943, 2.064, 6.288], [4.836, 10.209, 6.886], [3.412, 4.507, 13.78], [9.686, 2.782, 11.344], [8.321, 5.758, 16.959], [8.551, 6.529, 14.936], [-0.349, 6.584, 22.57], [-0.354, 9.026, 22.631], [8.4, 2.638, 22.208], [1.396, 6.633, 20.611], [3.146, 6.583, 22.568], [1.398, 1.386, 20.627], [1.396, 7.879, 22.2], [2.954, 4.168, 17.016], [8.768, 8.591, 17.826], [8.397, 9.358, 20.818], [1.797, 0.373, 16.794], [4.899, 2.638, 22.209], [1.095, 8.522, 17.679], [4.926, 1.284, 18.508], [6.632, 5.685, 15.069], [1.559, 6.798, 18.528], [4.894, 6.637, 20.61], [3.408, 2.569, 18.15], [-0.35, 5.221, 21.093], [1.397, 4.104, 20.812], [6.648, 9.026, 22.633], [-0.352, 3.783, 22.627], [6.675, 0.157, 19.008], [8.397, 7.882, 22.201], [6.333, 10.25, 13.451], [-0.754, 4.879, 15.108], [3.313, 7.886, 18.554], [3.111, 5.387, 18.953], [3.144, 0.14, 19.005], [8.228, 6.854, 18.611], [3.148, 10.472, 21.109], [-0.376, 0.703, 18.758], [8.4, 6.634, 20.614], [-0.35, 4.569, 16.958], [6.649, 10.474, 21.111], [4.899, 4.108, 20.814], [6.649, 1.341, 22.586], [1.398, 2.636, 22.209], [-0.352, 10.473, 21.11], [8.401, 4.104, 20.81], [6.651, 5.22, 21.09], [-0.349, 1.339, 22.586], [3.146, 9.024, 22.629], [8.203, 1.507, 18.373], [3.149, 1.338, 22.584], [6.415, 2.87, 15.453], [1.516, 5.655, 16.874], [6.796, 2.48, 12.477], [1.049, 3.16, 17.44], [4.899, 9.362, 20.822], [6.651, 3.783, 22.624], [4.898, 1.39, 20.627], [4.897, 7.88, 22.2], [-0.24, 7.71, 15.253], [6.724, 9.26, 17.109], [7.44, 8.262, 15.519], [3.147, 5.22, 21.092], [1.397, 9.359, 20.818], [6.673, 5.429, 18.956], [8.399, 1.385, 20.628], [-0.344, 5.771, 18.854], [6.646, 6.586, 22.564], [6.479, 7.928, 18.634], [1.552, 1.439, 18.388], [6.362, 2.648, 18.216], [8.696, 3.218, 17.416], [3.147, 3.781, 22.625], [6.743, 4.196, 16.799], [3.113, 9.306, 17.057], [4.907, 6.596, 18.408], [4.853, 5.003, 17.085], [1.328, 7.936, 13.84], [-0.346, 9.568, 16.483], [5.569, 3.349, 10.345], [7.916, 0.431, 16.741], [0.725, 3.067, 11.053], [5.307, 7.292, 14.57], [7.424, 1.528, 14.212], [4.921, 10.425, 16.997], [4.936, 7.83, 16.626]]}, "run_times": ["melt and quench of 2 cells with the learned potential PET-MAD, 64 runs (154 atoms): 1,754 to 5,091 s each on 4 vCPUs (AMD EPYC, Intel Xeon).", "r²SCAN relaxation, 128 runs (154 atoms): 95 to 1,143 s each on 16 vCPUs (AMD EPYC, Intel Xeon).", "HSE06 single point, 4 runs (154 atoms): 344 to 1,081 s each on 16 vCPUs (AMD EPYC, Intel Xeon)."]}